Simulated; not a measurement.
{"formula": "NaTlSrCl6", "space_group": "P-31c", "property": "band gap", "method": {"name": "HSE06, without phonons or spin–orbit coupling, but for the values that name the coupling", "program": "dft", "known_error": "In our tests on 150 semiconductors to which it gave 1 to 4 eV, HSE06 missed the measured gap by 0.3 eV on average, and was up to about 1 eV too narrow in ionic ones."}, "notes": ["The change that spin–orbit coupling makes to the gap is from HSE06 made self-consistent with it."], "structure": {"cell": {"a": 7.011, "c": 11.819}, "sites": [["Na", "2b", 0, 0, 0], ["Tl", "2c", "1/3", "2/3", 0.25], ["Sr", "2d", "2/3", "1/3", 0.25], ["Cl", "12i", 0.031, 0.3591, 0.1237]], "relaxed_in": "r²SCAN+rVV10", "starting_structure": "a calculated one from the Alexandria database"}, "values": {"band_gap_eV": 3.58, "gap_type": "direct", "valence_top_at": "Γ", "conduction_bottom_at": "Γ", "least_direct_gap_eV": 3.58, "band_gap_with_spin_orbit_eV": 3.59, "least_direct_gap_with_spin_orbit_eV": 3.59}, "ground_state": {"method": "r²SCAN+rVV10", "program": "dft", "energy_above_hull_meV_per_atom": 39, "band_gap_eV": 2.73, "band_gap_with_spin_orbit_eV": 2.74, "magnetic_order": "none"}, "run_times": {"this_property": ["HSE06 single point, 2 runs (18 atoms): 21 s (12 k-points) and 25 s (32 k-points) on 16 vCPUs (Intel Xeon).", "HSE06+SOC single point (18 atoms, 12 k-points): 95 s on 16 vCPUs (Intel Xeon).", "Together these used 38 vCPU-minutes."]}}